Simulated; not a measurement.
{"step": "AlCpI2* → AlCpI* + I*", "abbreviations": {"Cp": "cyclopentadienyl, C5H5"}, "face": "RhAl(110)", "about": "Part of a network of reactions for the thermal atomic layer deposition of RhAl on itself. The slab was cut from the crystal at rev-vdW-DF2's lattice (a = 2.990 Å), and is 6.4 Å thick, with its lowest 50% of atoms held and Al and Rh outermost. In rev-vdW-DF2 it had the lowest surface energy of 8 endings of 5 low-index faces that aren't polar, each in its smallest cell, at chemical potentials midway between those of the film's equilibria with its two neighbouring solids. In rev-vdW-DF2's tests of this slab with Cl, CO and an adatom, a finer k-mesh than the energies' moved an energy of adsorption by up to 0.04 eV (2.3%), a wider cell (where the site was the same) by 0.009 eV (0.5%), and more held layers by 0.06 eV (3.7%), where the percentages are of those energies' mean size.", "method": "Plane-wave PAW DFT in our DFT code. rev-vdW-DF2 made the structures and vibrations, from starts that learned potentials proposed, and r²SCAN+rVV10, optB88-vdW and RPBE are single points on those structures. optB88-vdW is close kin to rev-vdW-DF2, so their agreement shows little, and RPBE has no dispersion, so it binds large fragments too weakly. A star marks what is adsorbed. Each fragment is alone in its cell on a clean face, where a film that grows is crowded and rough. Energies are electronic, with no zero-point energy unless they say so. The slab is Al32Rh32, with its lowest 32 atoms held, in a cell of 1.01 nm² by 25 Å, with a dipole correction. Its k-mesh is 2×2 shifted for structures and 3×3 for energies, which are extrapolated from a Gaussian smearing of 0.2 eV. Each energy had a search for lower electronic states. rev-vdW-DF2's also tested for a magnet, and the other methods have spin only where it found one. Wavenumbers are with the slab held still, so by the reduced mass the stretch of a bond to one of its atoms is too low, by up to about half where that atom is much the lighter. Reactants and products are each at their lowest found, and apart, from runs that aren't among those timed here. Free molecules and solids were relaxed in rev-vdW-DF2 too, in cells and meshes of their own, and each method has one cutoff for them and the slab. Atoms count as bonded within 1.22 times the sum of their covalent radii plus 0.1 Å, and hollows of different stacking aren't told apart.", "search": "The learned potential PET-MAD began 18 scans and 40 guesses with the bonds half made, and refined the lowest. Another learned potential climbed from 32 copies of the lowest tops. A second search began from a low pose of AlCpI2* that DFT had relaxed, and DFT also tried pulling that apart. DFT tried 2 of the lowest paths, and a lower one may exist. Moves between sites and conformers are taken to be faster than the step. One calculator jumped between all these structures, which is the likely cause of any warning on its trajectory's energy.", "known_errors": ["Against 15 barriers of small molecules on Ru, Rh, Ir and NiAl, derived from measurements (three are those of functionals that match molecular beams, one of them RPBE), the mean absolute error was 0.41 eV (46% of the mean size) in rev-vdW-DF2, 0.50 (55%) in r²SCAN+rVV10, 0.35 (39%) in optB88-vdW and 0.16 (18%) in RPBE. On average rev-vdW-DF2 put the 7 from the gas 0.56 eV (77%) too low, the 5 splittings on the surface 0.29 eV (31%) too low and the 3 recombinations 0.28 eV (22%) too high. In rev-vdW-DF2, 29 differences between them of over 0.2 eV (0.87 on average) were 58% off, and 86% had the right sign. So rev-vdW-DF2 missed our pass mark (0.2 eV and 25%, with differences under 50% off and 85% right in sign). RPBE met it. Trends between faces are barely tested. No measured case had a halogen, a precursor or a large ligand, or was on Mo or a silicide.", "In all 26 whole reactions that were checked against tabulated enthalpies (of metal halides, carbonyls and RuO₄), all four methods put the way from the gaseous precursor to the film too far uphill, by a mean 1.6 to 1.9 eV a molecule (47% to 57% of the mean size). Their spread doesn't show this error, and how it's shared among the steps is unknown.", "A random 162 steps were searched again on PET-MAD alone, about three times as hard and from another seed. In rev-vdW-DF2 its top was over 0.1 eV lower (about 14% of a typical barrier) in 24, and that much higher in 11. Only 10 of the lower ones were converged saddles that lead to the products, and those were at most 0.5 eV lower.", "As a test of the program alone, VASP made r²SCAN+rVV10 single points on the same structures for 1099 steps of smaller fragments without spin. Its barriers differed from our DFT code's by a mean 0.004 eV (0.6% of their mean size), and by at most 0.03."], "outcome": "The top is a saddle that was converged on DFT's forces, with a negative curvature along its mode. DFT relaxations from its two sides gave the structures before and after it. Those could stop at 0.05 eV/Å, so either may be a shelf and no true minimum.", "top_above_the_reactants_eV": {"rev-vdW-DF2": 0.13, "r²SCAN+rVV10": 0.22, "optB88-vdW": 0.11, "RPBE": 0.14, "range": "0.11 eV, 73% of their mean size (0.11 eV without RPBE)"}, "top_above_the_free_molecule_eV": {"rev-vdW-DF2": -3.04, "r²SCAN+rVV10": -3.28, "optB88-vdW": -2.85, "RPBE": -0.85, "range": "2.43 eV, 97% of their mean size (0.43 eV without RPBE)", "signs": "agree"}, "reaction_energy_eV": {"rev-vdW-DF2": -0.51, "r²SCAN+rVV10": -0.56, "optB88-vdW": -0.48, "RPBE": -0.78, "range": "0.30 eV, 52% of their mean size (0.08 eV without RPBE)", "signs": "agree"}, "rates": {"about": "By transition-state theory, at kT/h over the highest in free energy of the top and the two sides, with no tunnelling, diffusion or count of equivalent paths. Where two fragments meet, a constant is per site, and is to be multiplied by both coverages. The adsorbate's atoms vibrate harmonically on a rigid slab, with imaginary modes and those under 50 cm⁻¹ raised to that, which understates the entropy of what is loosely bound.", "°C": [200, 300, 400], "forward": {"rev-vdW-DF2_zero_point_change_to_the_top_eV": -0.02, "rev-vdW-DF2_prefactor_over_the_top_at_300_°C_per_s": "3.0e+12", "log10_rate_constant_per_s": {"rev-vdW-DF2": [11.3, 11.5, 11.7], "r²SCAN+rVV10": [10.3, 10.7, 11.0], "optB88-vdW": [11.4, 11.6, 11.8], "RPBE": [11.2, 11.4, 11.6], "range": [1.1, 0.9, 0.8], "range_without_RPBE": [1.1, 0.9, 0.8]}}, "backward": {"rev-vdW-DF2_zero_point_change_to_the_top_eV": -0.01, "rev-vdW-DF2_prefactor_over_the_top_at_300_°C_per_s": "2.5e+12", "log10_rate_constant_per_s": {"rev-vdW-DF2": [5.6, 6.8, 7.6], "r²SCAN+rVV10": [4.2, 5.6, 6.6], "optB88-vdW": [6.1, 7.2, 8.0], "RPBE": [2.7, 4.4, 5.6], "range": [3.4, 2.8, 2.4], "range_without_RPBE": [1.9, 1.6, 1.4]}}, "from_the_gas": {"about": "Of an ideal gas that is trapped at every collision, and then either leaves or takes this step, on 15 sites a nm².", "collisions_per_site_and_s_at_10_Pa": [4300.0, 3900.0, 3600.0], "log10_chance_per_collision": {"rev-vdW-DF2": [0.0, 0.0, 0.0], "r²SCAN+rVV10": [0.0, 0.0, 0.0], "optB88-vdW": [0.0, 0.0, 0.0], "RPBE": [0.0, -0.1, -0.7], "range": [0.0, 0.1, 0.7], "range_without_RPBE": [0.0, 0.0, 0.0]}}}, "in_rev-vdW-DF2": {"apart": {"AlCpI2*": "Al to 1 Al and 2 Rh; C to 1 Rh (×4); I to 1 Rh (×2)", "AlCpI*": "Al to 2 Al and 2 Rh; C to 1 Rh (×4); C to 1 Al", "I*": "I to 1 Al and 2 Rh"}, "along_the_path": {"before": {"eV_against_the_top_on_the_structures_mesh": -0.02, "parting_Al1–I12_Å": 2.89, "bonded": "Al to 1 Al and 2 Rh; C to 1 Rh (×4); I to 1 Rh (×2)"}, "top": {"eV_against_the_top_on_the_structures_mesh": 0.0, "parting_Al1–I12_Å": 3.31, "bonded": "Al to 1 Al and 2 Rh; C to 1 Rh (×4); I to 1 Rh (×2)"}, "after": {"eV_against_the_top_on_the_structures_mesh": -0.42, "parting_Al1–I12_Å": 5.66, "bonded": "Al to 1 Al and 2 Rh; C to 1 Rh (×4); I to 1 Al and 2 Rh; I to 1 Rh"}}, "at_the_top": {"bonds_to_the_slab_Å": {"Al1–Rh(s)": [2.39, 2.8], "Al1–Al(s)": [2.63], "C4–Rh(s)": [2.28], "C6–Rh(s)": [2.26], "C8–Rh(s)": [2.25], "C10–Rh(s)": [2.36], "I12–Rh(s)": [2.8], "I13–Rh(s)": [2.9]}, "own_bonds_Å": {"Al1–C2": 2.07, "C2–C4": 1.51, "C4–C6": 1.43, "C6–C8": 1.49, "C2–C10": 1.52, "C8–C10": 1.42, "Al1–I13": 2.66}, "bader_charge_e": -0.02, "bader_charges_e": {"Al1": 1.8, "C2": -0.6, "C4": -0.12, "C6": -0.15, "C8": -0.13, "C10": -0.12, "I12": -0.4, "I13": -0.54}, "work_function_eV": {"clean": 5.05, "with_it": 4.31}, "d_band_centre_of_the_bonded_atoms_when_clean_eV": -1.61, "largest_move_of_a_slab_atom_Å": 0.24, "wavenumbers_cm-1": "14i 24 31 45 62 93 132 141 164 203 233 302 319 329 375 565 571 744 756 797 808 868 909 917 952 960 967 1032 1045 1133 1222 1288 1314 1358 2833 3055 3069 3083 3092", "structure_Å": "Al1 0.00 0.00 1.87; C2 -1.49 1.30 2.48; H3 -1.37 1.22 3.59; C4 -2.93 0.96 2.16; H5 -3.38 0.06 2.56; C6 -3.68 2.18 2.03; H7 -4.70 2.28 2.38; C8 -2.73 3.32 2.06; H9 -3.02 4.30 2.45; C10 -1.41 2.79 2.18; H11 -0.59 3.39 2.58; I12 -1.45 -2.88 2.61; I13 2.13 1.31 2.79; Al(s) -1.00 1.22 -0.24; Rh(s) -0.07 -1.18 -0.21; Rh(s) 1.60 1.23 -0.07; Rh(s) -3.56 1.23 -0.02; Rh(s) -1.86 3.58 0.00; Rh(s) -1.76 -3.61 -0.07"}}, "notes": ["No barrier was sought between the gas and its adsorbed state."], "doubts": ["Some of these results are doubtful; see the notes after them."], "notes_on_the_results": {"doubts": ["AlCpI2* has a ring that lies on the slab, and holds its Al by only one carbon, so it's well on the way to splitting.", "AlCpI* has a ring that lies on the slab, and holds its Al by only one carbon, so it's well on the way to splitting."]}, "run_times": ["a search for a fragment's poses with the learned potential PET-MAD (77 atoms): 1,754 s on 16 vCPUs (Intel Xeon).", "a search for a step's saddles with the learned potential PET-MAD, 2 runs (77 atoms): 579 to 736 s each on 16 vCPUs (AMD EPYC).", "rev-vdW-DF2 search for a saddle and its ends in our DFT code, with the learned potential PET-MAD choosing the steps, 4 runs (77 atoms): 499 to 961 s each on 16 vCPUs (AMD EPYC, Intel Xeon).", "rev-vdW-DF2 relaxation of a slab in our DFT code (64 atoms): 21 s on 16 vCPUs (AMD EPYC).", "rev-vdW-DF2 single point on a slab in our DFT code, with a search for lower electronic states, 3 runs (64 to 77 atoms): 12 to 193 s each on 16 vCPUs (AMD EPYC).", "r²SCAN+rVV10 single point on a slab in our DFT code, with a search for lower electronic states, 2 runs (64 to 77 atoms): 72 to 171 s each on 16 vCPUs (AMD EPYC, Intel Xeon).", "optB88-vdW single point on a slab in our DFT code, with a search for lower electronic states, 2 runs (64 to 77 atoms): 21 to 118 s each on 16 vCPUs (AMD EPYC, Intel Xeon).", "RPBE single point on a slab in our DFT code, with a search for lower electronic states, 2 runs (64 to 77 atoms): 18 to 63 s each on 16 vCPUs (AMD EPYC, Intel Xeon).", "searches for saddles and their ends with a learned potential, and not DFT (77 atoms): 43 s on one shared H100.", "rev-vdW-DF2 force constants of an adsorbate by finite differences in our DFT code, 3 runs (77 atoms): 277 to 428 s each on 16 vCPUs (AMD EPYC)."]}